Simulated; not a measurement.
{"formula": "Ba2YInTe5", "space_group": "Cmc2_1", "property": "Seebeck coefficient against doping and temperature", "of": {"carriers": "holes"}, "method": {"name": "Boltzmann equation at a constant relaxation time, on HSE06's bands with spin–orbit coupling, as our own script fitted them to its levels and r²SCAN's", "program": "The DFT code and BoltzTraP2 26.3.1", "known_error": "In our tests on 16 doped crystals with gaps under 1 eV in r²SCAN, it missed 66 measured coefficients by 20 μV/K in the median, and nine in ten by under 70. Our checks add no k-points between the lines that a note describes, so a value can occasionally be off by several times what they show, above all where many bands cross near an edge, as in a supercell."}, "notes": ["Each mass is that of one parabolic band with as many holes and the same conductivity or Seebeck coefficient.", "The values without an axis are for grains of all orientations side by side.", "While one sign of carrier conducts, the coefficient depends on how the relaxation time changes with energy, and not on its length. The second set of values has scattering in proportion to the density of states, which in doped crystals missed measurements by more, nearly always falling short, and sometimes had the wrong sign.", "The highest power factor is sought among the dopings of 10¹⁷ to 10²¹ per cm³ that give the coefficient the carriers' own sign, and leave the Fermi level within 0.5 eV of the gap.", "Doping only moves the Fermi level in the static crystal's bands, which is crude at 10²¹ per cm³. Phonon drag and polarons are left out, and whether the crystal can be so doped or so heated isn't calculated.", "The remaining notes are on the crystal's structure and ground state.", "Without spin–orbit coupling, a narrow gap in r²SCAN+rVV10 of a compound of Sb, Te, Hg or Tl can be too wide as well as too narrow.", "With spin–orbit coupling a gap in r²SCAN+rVV10 is usually too narrow, so it needn't be nearer the real one than the gap without."], "values": {"net_doping_per_cm3": [1e+18, 1e+19, 1e+20, 1e+21], "seebeck_coefficient_microvolt_per_K": {"300 K": [439, 253, 114, 20], "600 K": [560, 364, 184, 45], "900 K": [612, 421, 230, 70]}, "seebeck_coefficient_with_scattering_by_density_of_states_microvolt_per_K": {"300 K": [352, 169, 59, -6], "600 K": [472, 278, 114, 0], "900 K": [521, 342, 159, 14]}, "seebeck_coefficient_by_axis_microvolt_per_K": {"a": {"300 K": [449, 265, 126, 31], "600 K": [579, 383, 202, 65], "900 K": [629, 444, 254, 98]}, "b": {"300 K": [422, 234, 99, 14], "600 K": [541, 346, 171, 29], "900 K": [600, 404, 215, 43]}, "c": {"300 K": [468, 279, 124, null], "600 K": [569, 372, 183, null], "900 K": [607, 417, 222, null]}}, "conductivity_over_relaxation_time_1e18_per_ohm_m_s": {"300 K": [0.044, 0.42, 3.6, 22], "600 K": [0.036, 0.36, 3.3, 21], "900 K": [0.031, 0.31, 2.9, 19]}, "conductivity_over_relaxation_time_by_axis_1e18_per_ohm_m_s": {"a": {"300 K": [0.035, 0.34, 3.3, 27], "600 K": [0.033, 0.33, 3.2, 26], "900 K": [0.031, 0.31, 3.0, 25]}, "b": {"300 K": [0.066, 0.62, 4.5, 24], "600 K": [0.047, 0.46, 4.0, 22], "900 K": [0.037, 0.36, 3.3, 19]}, "c": {"300 K": [0.03, 0.3, 3.1, null], "600 K": [0.029, 0.29, 2.8, null], "900 K": [0.025, 0.25, 2.4, null]}}, "undoped_seebeck_coefficient_microvolt_per_K": {"600 K": -456, "900 K": -334}, "undoped_seebeck_coefficient_with_scattering_by_density_of_states_microvolt_per_K": {"600 K": -786, "900 K": -561}, "undoped_seebeck_coefficient_by_axis_microvolt_per_K": {"a": {"600 K": -750, "900 K": -528}, "b": {"600 K": 738, "900 K": 628}, "c": {"600 K": -557, "900 K": -391}}, "undoped_conductivity_over_relaxation_time_1e18_per_ohm_m_s": {"600 K": 5.4e-05, "900 K": 0.0042}, "undoped_conductivity_over_relaxation_time_by_axis_1e18_per_ohm_m_s": {"a": {"600 K": 8.6e-05, "900 K": 0.007}, "b": {"600 K": 2.6e-05, "900 K": 0.0016}, "c": {"600 K": 5.2e-05, "900 K": 0.0039}}, "undoped_carriers_of_each_sign_per_cm3": {"600 K": 430000000000000.0, "900 K": 3.8e+16}, "fermi_level_below_the_valence_band_top_eV": {"300 K": [-0.06, 0.0, 0.1, 0.34], "600 K": [-0.2, -0.07, 0.07, 0.33], "900 K": [-0.36, -0.18, 0.02, 0.3]}, "conductivity_mass_in_electron_masses": {"300 K": [0.65, 0.67, 0.77, 1.3], "600 K": [0.78, 0.79, 0.84, 1.3], "900 K": [0.92, 0.92, 0.97, 1.5]}, "seebeck_mass_in_electron_masses": {"300 K": [0.66, 0.7, 0.91, 0.66], "600 K": [0.84, 0.85, 0.9, 0.76], "900 K": [0.88, 0.88, 0.89, 0.8]}, "highest_power_factor_over_relaxation_time_1e10_W_per_m_K2_s": {"300 K": 4.8, "600 K": 12, "900 K": 17}, "doping_at_that_power_factor_per_cm3": {"300 K": 1e+20, "600 K": 2e+20, "900 K": 2e+20}, "seebeck_coefficient_at_that_power_factor_microvolt_per_K": {"300 K": 105, "600 K": 150, "900 K": 166}, "gap_of_these_bands_eV": 1.14}, "structure": {"cell": {"a": 4.545, "b": 20.228, "c": 14.189}, "sites": [["Ba", "4a", 0, 0.1191, 0], ["Ba", "4a", 0, 0.1304, 0.3663], ["Y", "4a", 0, 0.2088, 0.6642], ["In", "4a", 0, 0.444, 0.249], ["Te", "4a", 0, 0.049, 0.6316], ["Te", "4a", 0, 0.2922, 0.0207], ["Te", "4a", 0, 0.3097, 0.3174], ["Te", "4a", 0, 0.3563, 0.681], ["Te", "4a", 0, 0.4956, 0.921]], "relaxed_in": "r²SCAN+rVV10", "starting_structure": "a measured one from the Crystallography Open Database"}, "ground_state": {"method": "r²SCAN+rVV10", "program": "dft", "energy_above_hull_meV_per_atom": 0, "magnetic_order": "none"}, "notes_on_the_results": {"notes": ["The bands are r²SCAN's, corrected by a fit to HSE06's own levels at 36 k-points. Near the edges the fit misses a point that is left out of it by about 2 meV, on average.", "The bands have a gap of 1.14 eV, against a gap of 0.85 eV in r²SCAN with spin–orbit coupling.", "The sums count the calculated bands' states within 1.2 eV of the band edges, with BoltzTraP2's limit on the Fermi function's argument (fd._FD_XMAX) set to 60. For the second set, our script finds the mean squared velocity at each energy in bins of 0.005 meV, on up to eight randomly shifted k-meshes.", "BoltzTraP2 interpolated the bands from 168 k-points that symmetry leaves distinct, and misses further points near the edges by about 3 meV. The crystal's lattice planes lie up to 14.2 Å apart, so each k-point near a band edge was put on a line of 12 across the zone, at right angles to those planes. As a check, the sums were repeated with lines of half as many, and with a Fourier series that is smoother from one line to the next, each time with other random shifts. That changes the given tables of Seebeck coefficients and conductivities by 5% or less, with a coefficient's size taken as at least 86 μV/K and at most 500. Any that it changes by over 5%, or doesn't give, is null, as is an axis's coefficient wherever its conductivity is. So is any mass or power factor that rests on one, or itself changes by over 10%, or whose best doping isn't settled.", "At 900 K and light doping, the undoped crystal's own electrons and holes shrink the second set's values. Those values then hang on the gap.", "The undoped values hang on the gap, and the coefficient above all on the assumption that electrons and holes have the same relaxation time. At 600 and 900 K they hold only for a perfect crystal, since a real one's defects can outnumber so few carriers. At 300 K so few carriers cross the gap that they aren't given."]}, "run_times": {"this_property": ["r²SCAN single point, 2 runs (18 atoms): 39 s (20 k-points) and 40 s (81 k-points) on 4 vCPUs.", "r²SCAN single point with band energies, 2 runs (18 atoms, 20 k-points): 42 s (bands at 26 k-points) and 62 s (bands at 4 k-points) on 4 vCPUs.", "r²SCAN+SOC single point with band energies, 5 runs (18 atoms, 20 k-points): from 41 s (bands at 6 k-points) to 1.8 min (bands at 34 k-points) on 16 vCPUs (AMD EPYC), summing to 6.0 min.", "Gaussian-process model of a hybrid's correction to the bands, 3 runs: 1 to 3 s each on 4 vCPUs (Intel Xeon), summing to 6 s.", "HSE06+SOC single point with band energies, 5 runs (18 atoms, 10 k-points, bands at 6 k-points, light settings): 3.3 to 5.8 min each on 32 vCPUs, summing to 21 min.", "r²SCAN+SOC single point with band energies, 2 runs (18 atoms, 20 k-points): 4.2 min (bands at 45 k-points) and 8.2 min (bands at 46 k-points) on 16 vCPUs (Intel Xeon).", "BoltzTraP2, band interpolation and Boltzmann transport, 3 runs (18 atoms, 26 bands): from 10 s (135 irreducible k-points) to 12 s (168 irreducible k-points) on 4 vCPUs (AMD EPYC), summing to 33 s.", "Together these used 16 vCPU-hours."]}}